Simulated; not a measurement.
{"formula": "Tl3Mn2VSe6", "space_group": "C2/m", "property": "electric field gradients and quadrupole couplings", "method": {"name": "r²SCAN", "program": "dft", "known_error": "In our tests on 74 crystals, none a known magnet or with a U, 83 quadrupole couplings lay typically 10% from the measured ones, but small ones can be far off, and in four salts with nearly degenerate d orbitals Fe's Mössbauer splittings were mostly 1.6 to 3 times too large."}, "notes": ["The gradients are for atoms at rest. Vzz is the tensor's principal value of largest size. A coupling is the size of eQVzz/h, for the isotope's tabulated quadrupole moment Q (Stone, IAEA, INDC(NDS)-0833, 2021). A site's number counts its element's sites in the structure's order.", "Spin–orbit coupling is left out, which can move the gradients at and beside Tl. In our tests it moved some heavy elements' by next to nothing, and Bi's in Bi₂Se₃ by over half.", "We haven't compared a gradient at Tl1 and Tl2 with measurement, so the known error doesn't cover it.", "The gradients are those of the magnetic state, whose order, uneven filling of the orbitals or slight distortion can give a site a gradient or an asymmetry that the structure's symmetry forbids. Where it makes a site's atoms differ, the largest is given. An NQR line leaves out the hyperfine field of that order, which would split it.", "The remaining notes are on the crystal's structure and ground state.", "Without a U, r²SCAN can turn an insulating sulfide or selenide with moments into a metal, as r²SCAN did GaV₄S₈ in our tests, though most such metals had no gap in HSE06 either.", "r²SCAN can give a metal moments that are too large, or that the real one lacks, and can choose the wrong order."], "caution": "Some of these results are doubtful; see the notes after them.", "values": {"sites": {"Tl1": {"Vzz_1e21_V_per_m2": -9.18, "asymmetry": 0.44}, "Tl2": {"Vzz_1e21_V_per_m2": -9.1, "asymmetry": 0.23}, "Mn": {"Vzz_1e21_V_per_m2": 0.78, "asymmetry": 0.26, "isotope": "55Mn", "quadrupole_coupling_size_MHz": 6.2, "highest_NQR_line_MHz": 1.83}, "V": {"Vzz_1e21_V_per_m2": 2.26, "asymmetry": 0.43, "Vzz_axis": "at 63° to its shortest bond (to Se)", "isotope": "51V", "quadrupole_coupling_size_MHz": 2.84, "highest_NQR_line_MHz": 0.597}, "Se1": {"Vzz_1e21_V_per_m2": -7.22, "asymmetry": 0.36}, "Se2": {"Vzz_1e21_V_per_m2": -7.99, "asymmetry": 0.5}}}, "structure": {"cell": {"a": 6.677, "b": 11.57, "c": 7.712, "beta": 106.64}, "sites": [["Tl", "2a", 0, 0, 0], ["Tl", "4g", 0, 0.3351, 0], ["Mn", "4h", 0, 0.1668, 0.5], ["V", "2d", 0, 0.5, 0.5], ["Se", "4i", 0.2306, 0, 0.6848], ["Se", "8j", 0.2265, 0.3345, 0.6862]], "relaxed_in": "r²SCAN", "starting_structure": "a calculated one from the Alexandria database"}, "ground_state": {"method": "r²SCAN", "program": "dft", "energy_above_hull_meV_per_atom": 39, "magnetic_order": "ferromagnetic"}, "notes_on_the_results": {"notes": ["At V, a coarser mesh of k-points changes the gradient by 5%.", "By Löwdin's projections, V's d orbitals hold 3.67 electrons, and dxy + dx²−y² − (dxz + dyz)/2 − dz² is +0.12, with z along the axis of Vzz. These counts move charge from anions to cations, so they compare only between sites with like neighbours, and to about 0.03 electron. A positive imbalance makes Vzz more positive, but uneven p orbitals, which aren't counted, often outweigh it.", "At Tl1, Tl2, Mn, Se1 and Se2, a coarser mesh of k-points may change the gradient by up to a quarter, or by 0.04 × 10²¹ V/m² where it is small."]}, "run_times": {"this_property": ["r²SCAN single point with electric field gradients, 2 runs (12 atoms, spin-polarised): 78 s (360 k-points) and 3.0 min (720 k-points) on 16 vCPUs (Intel Xeon).", "r²SCAN single point (12 atoms, 480 k-points, spin-polarised): 63 s on 16 vCPUs (AMD EPYC).", "Together these used 86 vCPU-minutes."]}}